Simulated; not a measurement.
{"formula": "Zr8C4N3", "space_group": "C2/m", "property": "orbital make-up of the electronic states", "method": {"name": "r²SCAN, with Löwdin's projections of the states", "program": "our DFT code", "known_error": "In our tests on 61 crystals, our DFT code and VASP agreed within 0.05 eV on a centre and 1 point on a share nine times in ten, but another choice of orbitals often changes a share by 10 to 60% of itself, and typically moves a centre by 0.1 eV, or by 0.3 for an early metal's d and 0.7 for a metal's p."}, "notes": ["Our DFT code projects the states on free atoms' orbitals, made orthogonal by Löwdin's method, and our own script averages over energy, so counts and shares are approximate.", "A shell's centre is the mean energy of the middle 80% of its filled states, over all its element's atoms, and its marks are the means around their 10% and 90% points. Its count includes its share of the bonds, so a formally empty shell has one too.", "What a shell has below the lowest energy that is counted, as in the 2s bands of N, O and F, is left out, so its count can be short.", "Energies are from the Fermi level, and states are counted down to −12 eV. A shell may have gaps between its marks, so its centre is a mean and needn't be a level. Weight in a distant band can pull a mark far out, and the centre too.", "Densities of states are of both spins, and are converged to about 5%, except beside narrow peaks and in dips. Those at the Fermi level are averaged over about 0.1 eV, so beside a steep edge they take in its tail.", "The rest of the states lies in shells that aren't named, such as most elements' outer s, or in no orbital, as between the atoms. Most metals' empty p shells aren't projected on, so their neighbours' counts and shares take in part of that weight."], "structure": {"cell": {"a": 9.308, "b": 9.318, "c": 6.583, "beta": 134.91}, "sites": [["Zr", "4g", 0, 0.2438, 0], ["Zr", "4h", 0, 0.2519, 0.5], ["Zr", "4i", 0.2431, 0, 0.486], ["Zr", "4i", 0.244, 0, 0.9989], ["C", "2a", 0, 0, 0], ["C", "2d", 0, 0.5, 0.5], ["C", "4e", 0.25, 0.25, 0], ["N", "2c", 0, 0, 0.5], ["N", "4f", 0.25, 0.25, 0.5]], "relaxed_in": "r²SCAN", "starting_structure": "a calculated one from the Alexandria database"}, "values": {"filled_shells": {"Zr 4d": {"electrons_per_atom": 2.7, "centre_eV": -3.32, "lower_mark_eV": -7.6, "upper_mark_eV": -0.7}, "C 2p": {"electrons_per_atom": 3.3, "centre_eV": -3.24, "lower_mark_eV": -4.7, "upper_mark_eV": -1.8}, "N 2p": {"electrons_per_atom": 4.1, "centre_eV": -4.55, "lower_mark_eV": -5.7, "upper_mark_eV": -3.0}}, "states_at_the_fermi_level_per_eV_per_atom": 0.24, "mean_states_per_eV_per_atom_in_ranges_from_the_fermi_level": {"−1.5 to 0 eV": 0.31, "−0.3 to 0 eV": 0.31, "0 to 0.3 eV": 0.21, "0 to 1.5 eV": 0.31}, "shares_at_the_fermi_level_percent": {"Zr 4d": 76, "C 2p": 12, "N 2p": 7, "the rest": 4}, "states_at_the_fermi_level_per_eV_per_atom_of_its_element": {"Zr 4d": 0.35, "C 2p": 0.11, "N 2p": 0.088}}, "ground_state": {"method": "r²SCAN", "program": "our DFT code", "energy_above_hull_meV_per_atom": 21, "magnetic_order": "none"}, "notes_on_the_results": {"notes": ["Within 1.5 eV of the Fermi level the density of states, per eV and atom and averaged over about 0.1 eV, is highest (0.62) at −1.25 eV. It stays above half of that from −1.38 to −1.07 eV. Within 1.5 eV of the Fermi level it is lowest (0.15) at the lower end of that range."]}, "run_times": {"this_property": ["Our DFT code, r²SCAN single point with density of states (15 atoms, 392 k-points, 2,016-point k-mesh for the density of states): 54 s on 16 vCPUs (AMD EPYC)."]}}